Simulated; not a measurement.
{"formula": "C14H8N6O4Pb", "space_group": "P2_12_12", "property": "effective masses", "method": {"name": "r²SCAN+rVV10 without spin–orbit coupling or phonons, as the bare bands' conductivity masses, averaged over each edge's carriers at 300 K", "program": "The DFT code and BoltzTraP2 26.3.1"}, "notes": ["A carrier's mass is the harmonic mean over directions.", "The distance to the next band is the least at one k-point, among the states within 0.1 eV of the edge.", "Spin–orbit coupling on its heavy atoms can change the masses markedly.", "Values are capped at 50 mₑ. A heavier mass is only rough, and the interpolation's noise can make it far too light.", "Coordinates of k are in the reciprocal axes of the conventional cell.", "The remaining notes are on the crystal's structure and ground state.", "The gap in r²SCAN+rVV10 is typically 20 to 30% too narrow, by our tests."], "caution": "Some of these results are doubtful; see the notes after them.", "values": {"electron_mass_mₑ": 5.4, "electron_masses_by_direction_mₑ": {"along c": 2.3, "along a": 16, "along b": 18}, "electron_density_of_states_mass_mₑ": 6.6, "effective_density_of_conduction_states_at_300_K_per_cm3": 4.2e+20, "conduction_bottom_at": "near k = (0.39, 0, 0.5)", "distance_to_the_next_conduction_band_eV": 0.0, "hole_mass_mₑ": 5.1, "hole_masses_by_direction_mₑ": {"along a": 2.1, "along c": 9.3, "along b": "over 50"}, "hole_density_of_states_mass_mₑ": 7.3, "effective_density_of_valence_states_at_300_K_per_cm3": 4.9e+20, "valence_top_at": "zone-boundary point k = (0, 0, 0.5)", "distance_to_the_next_valence_band_eV": 0.0}, "structure": {"cell": {"a": 11.729, "b": 15.03, "c": 3.647}, "sites": [["Pb", "2a", 0, 0, 0.1686], ["C", "4c", 0.078, 0.3842, 1.0055], ["C", "4c", 0.0795, 0.2225, 0.1431], ["C", "4c", 0.1343, 0.3047, 0.1438], ["C", "4c", 0.1943, 0.8953, 0.7457], ["C", "4c", 0.203, 0.7327, 0.5902], ["C", "4c", 0.2356, 0.1543, 0.3993], ["C", "4c", 0.2464, 0.3101, 0.2762], ["O", "4c", 0.0225, 0.6143, 0.8947], ["O", "4c", 0.0884, 0.9008, 0.643], ["N", "4c", 0.1289, 0.1488, 0.2662], ["N", "4c", 0.1443, 0.4579, 1.0032], ["N", "4c", 0.2448, 0.9657, 0.8848], ["H", "4c", -0.0058, 0.2164, 0.0307], ["H", "4c", 0.1056, 0.5171, 0.9298], ["H", "4c", 0.1166, 0.7327, 0.488], ["H", "4c", 0.2283, 0.5928, 0.4983]], "relaxed_in": "r²SCAN+rVV10", "starting_structure": "a measured one from the Crystallography Open Database"}, "ground_state": {"method": "r²SCAN+rVV10", "program": "dft", "energy_above_hull_meV_per_atom": 237, "magnetic_order": "none"}, "notes_on_the_results": {"notes": ["Holes, whose edge lies at the zone-boundary point k = (0, 0, 0.5): 2.11 mₑ along a, 9.34 along c and 80 along b, with a harmonic mean of 5.06. Their density-of-states mass, with all bands and valleys, is 7.27 mₑ. At the edge's own wavevector, the next band lies 0.01 eV lower. Among the states within 0.1 eV of the edge, that vertical distance falls to zero."], "on_the_method": {"known_error": "We have no test on bands as narrow as its electrons' and holes', whose masses depend strongly on the functional, and whose real carriers often hop as small polarons."}}, "run_times": {"this_property": ["r²SCAN+rVV10 single point with band energies, 5 runs (66 atoms, 20 k-points): from 15 s (bands at 1 k-point) to 2.7 min (bands at 320 k-points) on 16 vCPUs (AMD EPYC), summing to 7.3 min.", "BoltzTraP2, band interpolation and Boltzmann transport (66 atoms, 8 bands, 134 irreducible k-points): 3 s on 4 vCPUs (AMD EPYC).", "Together these used 1.9 vCPU-hours."]}}